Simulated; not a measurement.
{"formula": "BaMgZnV2O8", "space_group": "Iba2", "property": "orbital make-up of the electronic states", "method": {"name": "r²SCAN, with Löwdin's projections of the states", "program": "our DFT code", "known_error": "In our tests on 61 crystals, our DFT code and VASP agreed within 0.05 eV on a centre and 1 point on a share nine times in ten, but another choice of orbitals often changes a share by 10 to 60% of itself, and typically moves a centre by 0.1 eV, or by 0.3 for an early metal's d and 0.7 for a metal's p."}, "notes": ["Our DFT code projects the states on free atoms' orbitals, made orthogonal by Löwdin's method, and our own script averages over energy, so counts and shares are approximate.", "A shell's centre is the mean energy of the middle 80% of its filled states, over all its element's atoms, and its marks are the means around their 10% and 90% points. Its count includes its share of the bonds, so a formally empty shell has one too.", "What a shell has below the lowest energy that is counted, as in the 2s bands of N, O and F, is left out, so its count can be short.", "In our tests against measurement (in arXiv:1505.05245 and arXiv:2007.11150), r²SCAN put the d states of Zn and Cd 1.6 to 3.2 eV too high.", "Energies are from the valence-band top, and states are counted down to −12 eV, or −17 for Ba 5p and Zn 3d. A shell may have gaps between its marks, so its centre is a mean and needn't be a level. Weight in a distant band can pull a mark far out, and the centre too.", "The shares of the highest filled and the lowest empty state are means over any states that are degenerate with them. Those within 0.3 eV can differ, since a flatter band nearby can outweigh that state.", "The rest of the states lies in shells that aren't named, such as most elements' outer s, or in no orbital, as between the atoms. Most metals' empty p shells aren't projected on, so their neighbours' counts and shares take in part of that weight.", "The empty d shell of Ba is projected on for the shares, and not for the counts.", "The d shell of Ba is wide enough to take in part of the neighbours' states, so its weight in the filled states can be too high.", "These states are calculated without spin–orbit coupling, which would split Ba 5p.", "The remaining notes are on the crystal's structure and ground state.", "In our tests on thirteen oxides of pentavalent V, the gap in r²SCAN was from 13% narrower than the measured one to 30% wider, and more often wider."], "structure": {"cell": {"a": 8.422, "b": 12.449, "c": 12.438}, "sites": [["Ba", "8c", 0.1247, 0.2499, 0], ["Mg", "8c", 0.1262, 0.0819, 0.33], ["Zn", "8c", 0.1241, 0.4179, 0.6664], ["V", "4a", 0, 0, 0.0791], ["V", "4b", 0, 0.5, 0.4187], ["V", "8c", 0.249, 0.1697, 0.7496], ["O", "8c", 0.0966, 0.0867, 0.4969], ["O", "8c", 0.0972, 0.4127, 0.5007], ["O", "8c", 0.1171, 0.0908, 0.8219], ["O", "8c", 0.1179, 0.4074, 0.1757], ["O", "8c", 0.1328, 0.0732, 0.1574], ["O", "8c", 0.1319, 0.4269, 0.8409], ["O", "8c", 0.1517, 0.2512, 0.662], ["O", "8c", 0.1548, 0.2478, 0.3363]], "relaxed_in": "r²SCAN", "starting_structure": "a calculated one from the Materials Project"}, "values": {"filled_shells": {"Ba 5p": {"electrons_per_atom": 5.9, "centre_eV": -10.17, "lower_mark_eV": -10.2, "upper_mark_eV": -9.2}, "Zn 3d": {"electrons_per_atom": 9.9, "centre_eV": -4.09, "lower_mark_eV": -4.9, "upper_mark_eV": -1.8}, "V 3d": {"electrons_per_atom": 3.0, "centre_eV": -3.04, "lower_mark_eV": -4.5, "upper_mark_eV": -1.7}, "O 2p": {"electrons_per_atom": 5.0, "centre_eV": -2.11, "lower_mark_eV": -4.2, "upper_mark_eV": -0.5}}, "shares_within_0.3_eV_of_the_valence_band_top_percent": {"O 2p": 84, "Zn 3d": 12, "V 3d": 2, "Ba 5d": 1, "the rest": 2}, "shares_within_0.3_eV_of_the_conduction_band_bottom_percent": {"V 3d": 69, "O 2p": 21, "Ba 5d": 2, "the rest": 7}, "shares_of_the_highest_filled_state_percent": {"O 2p": 87, "Zn 3d": 10, "V 3d": 1, "the rest": 1}, "shares_of_the_lowest_empty_state_percent": {"V 3d": 68, "O 2p": 16, "Ba 5d": 3, "the rest": 12}}, "ground_state": {"method": "r²SCAN", "program": "our DFT code", "energy_above_hull_meV_per_atom": 0, "magnetic_order": "none"}, "notes_on_the_results": {"notes": ["The highest energy at which Ba 5p holds most of the states is −10.00 eV, and the next band begins 4.80 eV above that."]}, "run_times": {"this_property": ["Our DFT code, r²SCAN single point with density of states, 2 runs (52 atoms, 4×4×4 k-mesh, 8×8×8 k-mesh for the density of states): 7.9 to 8.2 min each on 16 vCPUs (AMD EPYC).", "Of these, the runs added for the analysis of the shells (methods run: r²SCAN) used 2.1 vCPU-hours.", "Of these, the runs added for the analysis of the band edges (methods run: r²SCAN) used 2.2 vCPU-hours.", "A calculation may also rest on runs that weren't added for it."]}}